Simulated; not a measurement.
{"material": "GaN with Gd on 50% of the cation sites, stress-free", "series": ["GaN with 24 X on cation sites, in a cell of 48 formula units, stress-free: the element X changes", "GaN with n Gd on cation sites, in a cell of 48 formula units, stress-free: the number n changes"], "method": "Plane-wave PAW DFT in our DFT code, with static nuclei, in a neutral periodic cell of 48 formula units, Ga24Gd24N48. Structures were searched with the learned potential PET-MAD, which also proposed the steps, and relaxed on r²SCAN+rVV10's forces at the k-point (¼, ¼, ¼). Values in r²SCAN, PBEsol and LDA are each relaxed again in that functional, on its own lattice, and HSE06's are single points on the r²SCAN+rVV10 structures. Energies, gaps and charges are taken on four k-points that include Γ, after a search for lower electronic states, which also tries spin in the main method, and in the others if the gap is narrow. A gap is between the last filled and the first empty level there, a defect's included. The smooth cutoff is centred at 570 eV, or 510 eV in HSE06. The cell's size and c/a are free, and it keeps its hexagonal shape. The cations are in one fixed quasi-random arrangement. The 4f shell of Gd is held in the core. Coordinations are Hoppe's effective ones, with their weighted bond lengths. The dopants' and vacancies' sites aren't searched again in the reversed state, so it can differ in energy. Uniform reversal is a climbing elastic band on which the columns of atoms along c are held in step. The atoms are otherwise free. A barrier is its top over the starting state. That top wasn't tested for a second unstable direction, so a lower way may lie beside it. The polarisation is half the charge that a reversal moves along c, by Berry phases. Those phases, and the images' and the reversed state's energies, are at (¼, ¼, ¼). The steepest slope is the field along c at which the band's own path would run downhill throughout. Nothing is relaxed in a field, so it only estimates the intrinsic coercive field. Real films switch by nuclei and moving walls, at lower fields. The free path holds no atoms, and its barrier depends on the cell's size. It was searched with PET-MAD, on which its way between the saddles rests. The other methods have only the saddle that is highest in the main one.", "known_errors": ["The checks against measurements give mean differences, for r²SCAN+rVV10 unless another method is named. Our marks were set beforehand. A value's is in brackets, and changes between compositions or stresses have to be within 50% of their size, with 80% going the right way.", "The polarisation, against the remanent one of AlScN, AlBN, AlYN, AlGdN, GaScN and ZnMgO films: 7% off on 15 values (mark 10%); the changes are 37% off; 6 of 6 go the right way. This met our marks.", "The steepest slope of a uniform reversal's energy against its polarisation, in stress-free cells, against alloy films' coercive fields: 4.0 times as large on 9 values (mark 50%). This missed our marks. In clamped AlScN it's 6 times. Films switch by nuclei and moving walls.", "That slope's relative changes, against those of coercive fields: the changes are 39% off; 12 of 14 go the right way. This met our marks.", "Barriers have no measured values. Other dopants weren't checked, nor the effects of vacancies.", "VASP's r²SCAN+rVV10 differs by 1% on 6 barriers (of 228 meV per formula unit on average).", "In undoped crystals, on 24 barriers (of 409 meV per formula unit on average), the differences from the RPA are 3% for r²SCAN+rVV10, 4% for r²SCAN, 8% for PBEsol, 4% for LDA and 2% for HSE06.", "The free path is searched twice, the second time harder, and the lower sound one is kept. ", "Our DFT code warns that the Berry phases' mesh is coarse, but 2×2×4 k-points changed 7 polarisations by 0.2% at most.", "Another quasi-random arrangement of the dopants changed 12 uniform barriers by 4% on average, and 19 meV per formula unit at most."], "starting_state": {"r²SCAN+rVV10": {"a_A": 3.581, "c_A": 5.292, "c_over_a": 1.478, "mean_u": 0.4039, "least_and_most_buckling_of_a_column_A": [0.24, 0.76], "volume_per_cation_site_A3": 29.38, "by_element": {"Ga": {"coordination": 3.8, "bond_A": 1.971, "bader_charge_e": 1.59}, "Gd": {"coordination": 4.1, "bond_A": 2.296, "bader_charge_e": 1.88}, "N": {"coordination": 3.4, "bond_A": 2.073, "bader_charge_e": -1.73}}}, "gap_eV": {"r²SCAN+rVV10": 2.02, "HSE06": 2.76}}, "uniform_reversal": {"by the layered hexagonal structure": {"motion": "Each buckled layer flattens, and buckles the other way.", "barrier_meV_per_formula_unit": {"r²SCAN+rVV10": 172.3, "r²SCAN": 177.1, "PBEsol": 153.9, "LDA": 158.4, "HSE06": 176.7}, "polarisation_uC_per_cm2": {"r²SCAN+rVV10": 86.9, "r²SCAN": 86.2, "PBEsol": 87.5, "LDA": 88.5}, "steepest_slope_as_a_field_there_and_back_MV_per_cm": {"r²SCAN+rVV10": [15.3, 19.4], "r²SCAN": [15.5, 20.5], "PBEsol": [13.9, 16.6], "LDA": [14.6, 17.4]}, "reversed_state's_energy_meV_per_formula_unit": {"r²SCAN+rVV10": 14.2, "r²SCAN": 13.4, "PBEsol": 11.1, "LDA": 10.1}, "r²SCAN+rVV10": {"anions'_mean_travel_against_the_cations_A": 1.034, "effective_charge_of_an_anion_over_that_travel_e": -3.08, "images": {"charge_switched_uC_per_cm2": [0.0, 3.8, 10.5, 23.1, 42.4, 65.7, 91.8, 120.7, 145.8, 160.4, 168.3, 173.6, 173.8], "energy_meV_per_formula_unit": [0.0, 3.7, 19.5, 53.1, 104.3, 152.1, 171.9, 148.1, 94.5, 49.2, 21.2, 12.0, 14.2], "largest_force_left_eV_per_A": 0.07}}, "top": {"r²SCAN+rVV10": {"a_A": 3.687, "c_A": 4.942, "c_over_a": 1.34, "mean_u": 0.5064, "least_and_most_buckling_of_a_column_A": [-0.05, -0.01], "volume_per_cation_site_A3": 29.09, "by_element": {"Ga": {"coordination": 3.3, "bond_A": 1.969, "bader_charge_e": 1.57}, "Gd": {"coordination": 4.5, "bond_A": 2.322, "bader_charge_e": 1.89}, "N": {"coordination": 3.2, "bond_A": 2.088, "bader_charge_e": -1.73}}}, "gap_eV": {"r²SCAN+rVV10": 1.4, "HSE06": 2.05}}}}, "lowest_free_path_found": {"search": "PET-MAD relaxed 10 paths, towards 1 reversed state. The one that was kept, by its r²SCAN+rVV10 top, began as the route by the layered hexagonal structure, taken by single columns. It has 20 high summits in PET-MAD, of which r²SCAN+rVV10 refined 3.", "barrier_meV_per_formula_unit": {"r²SCAN+rVV10": 42.9, "r²SCAN": 40.3, "PBEsol": 40.2, "LDA": 42.0, "HSE06": 38.7}, "r²SCAN+rVV10": {"barrier_eV_per_cell": 2.06, "barrier_over_the_lowest_uniform_one": 0.25, "columns_at_the_top": {"under a fifth of the way": 12, "on their way": 2, "over four fifths of the way": 10}}, "top": {"r²SCAN+rVV10": {"a_A": 3.599, "c_A": 5.286, "c_over_a": 1.469, "mean_u": 0.4924, "least_and_most_buckling_of_a_column_A": [-0.72, 0.77], "volume_per_cation_site_A3": 29.64, "by_element": {"Ga": {"coordination": 3.7, "bond_A": 1.963, "bader_charge_e": 1.58}, "Gd": {"coordination": 4.2, "bond_A": 2.303, "bader_charge_e": 1.89}, "N": {"coordination": 3.3, "bond_A": 2.068, "bader_charge_e": -1.74}}}, "gap_eV": {"r²SCAN+rVV10": 1.81, "HSE06": 2.56}}}, "changes": {"from": "GaN, stress-free", "the barrier to uniform reversal by the layered hexagonal structure, in meV per formula unit": {"r²SCAN+rVV10": -317.9, "r²SCAN": -318.3, "PBEsol": -314.2, "LDA": -328.6, "HSE06": -313.0, "methods_agree_on_the_sign": "yes"}, "the barrier on the lowest free path found, in meV per formula unit": {"r²SCAN+rVV10": -83.3, "r²SCAN": -79.7, "PBEsol": -78.3, "LDA": -84.6, "HSE06": -77.7, "methods_agree_on_the_sign": "yes"}, "the polarisation that reverses by the layered hexagonal structure, in μC/cm²": {"r²SCAN+rVV10": -47.3, "r²SCAN": -47.3, "PBEsol": -46.2, "LDA": -48.1, "methods_agree_on_the_sign": "yes"}}, "r²SCAN+rVV10_structure_at_the_top_by_the_layered_hexagonal_structure": {"cell_A": [[11.061, 0.0, 0.0], [0.0, 12.772, 0.0], [0.0, 0.0, 9.884]], "fractional_positions": {"Ga": "0.9995 0.0157 0.9612; 0.1553 0.2411 0.9726; 0.9933 0.0143 0.4791; 0.1324 0.2550 0.4790; 0.9861 0.1802 0.7100; 0.1418 0.4087 0.7120; 0.9933 0.6694 0.2215; 0.9853 0.4928 0.4708; 0.9888 0.6539 0.7185; 0.3502 0.1817 0.2473; 0.4953 0.4128 0.2271; 0.5263 0.2568 0.4854; 0.5146 0.9166 0.2217; 0.5162 0.9675 0.7276; 0.8369 0.2506 0.9785; 0.6793 0.0086 0.4875; 0.8316 0.2499 0.4730; 0.6846 0.1800 0.7277; 0.8418 0.4101 0.7108; 0.6722 0.4891 0.9816; 0.8352 0.9058 0.2466; 0.6740 0.4882 0.4708; 0.8300 0.7116 0.4868; 0.6844 0.6411 0.7234", "Gd": "0.9979 0.1599 0.2275; 0.1538 0.4005 0.2306; 0.9852 0.4902 0.9646; 0.1481 0.7634 0.9684; 0.1589 0.9334 0.2276; 0.1379 0.7527 0.4746; 0.1642 0.9400 0.7179; 0.3456 0.0185 0.9750; 0.5146 0.2559 0.9782; 0.3591 0.0148 0.4721; 0.3355 0.2010 0.7076; 0.5221 0.4305 0.7247; 0.3227 0.4791 0.9736; 0.5046 0.7362 0.9446; 0.3256 0.6665 0.2248; 0.3290 0.4778 0.4733; 0.5117 0.7479 0.5038; 0.3090 0.6488 0.7209; 0.6894 0.9995 0.9726; 0.6650 0.1580 0.2418; 0.8219 0.4178 0.2353; 0.8328 0.7495 0.9638; 0.6656 0.6639 0.2292; 0.8389 0.9183 0.6982", "N": "0.9739 0.9915 0.2336; 0.1871 0.2231 0.2743; 0.9835 0.1691 0.4761; 0.1321 0.4105 0.4657; 0.9947 0.0318 0.7167; 0.1346 0.2592 0.6855; 0.9968 0.1729 0.9691; 0.1462 0.3867 0.9848; 0.9932 0.5210 0.2239; 0.1415 0.7543 0.2271; 0.9798 0.6417 0.4971; 0.1559 0.9410 0.4749; 0.9949 0.4913 0.7216; 0.1328 0.7555 0.7208; 0.9943 0.6616 0.9527; 0.1587 0.9493 0.9758; 0.3764 0.0155 0.2274; 0.4960 0.2620 0.2291; 0.3721 0.1884 0.4838; 0.5235 0.4087 0.4857; 0.3487 0.0237 0.7243; 0.5352 0.2545 0.7392; 0.3169 0.1947 0.9779; 0.5159 0.4290 0.9723; 0.3369 0.4820 0.2291; 0.4946 0.7693 0.2321; 0.3197 0.6618 0.4769; 0.5362 0.9259 0.5335; 0.3024 0.4701 0.7230; 0.5128 0.6766 0.7222; 0.3166 0.6602 0.9746; 0.5124 0.9117 0.9196; 0.6731 0.9741 0.2357; 0.8321 0.2490 0.2483; 0.6750 0.1690 0.4812; 0.8327 0.4107 0.4767; 0.6806 0.0298 0.7313; 0.8359 0.2579 0.7106; 0.6951 0.1716 0.9911; 0.8131 0.3992 0.9764; 0.6401 0.4884 0.2414; 0.8477 0.7524 0.2430; 0.6783 0.6439 0.4707; 0.8367 0.9322 0.4742; 0.7054 0.4964 0.7186; 0.8274 0.7300 0.7107; 0.6748 0.6383 0.9876; 0.8684 0.9219 0.9755"}}, "run_times": ["one route's r²SCAN+rVV10 relaxations and elastic bands in our DFT code, with starts and steps from PET-MAD (96 atoms): 1,788 s on 4 vCPUs (AMD EPYC).", "a search for paths with PET-MAD, and its r²SCAN+rVV10 saddles in our DFT code, 2 runs (96 atoms): 2,268 to 3,777 s each on 16 vCPUs (AMD EPYC, Intel Xeon).", "r²SCAN+rVV10 single points in our DFT code, with a search for lower electronic states and Bader charges (96 atoms): 462 s on 16 vCPUs (AMD EPYC).", "the phases, bands and saddle relaxed again in r²SCAN, in our DFT code, with steps from PET-MAD (96 atoms): 1,119 s on 8 vCPUs (AMD EPYC).", "r²SCAN single points in our DFT code, with a search for lower electronic states (96 atoms): 257 s on 16 vCPUs (AMD EPYC).", "the phases, bands and saddle relaxed again in PBEsol, in our DFT code, with steps from PET-MAD (96 atoms): 719 s on 8 vCPUs (AMD EPYC).", "PBEsol single points in our DFT code, with a search for lower electronic states (96 atoms): 150 s on 16 vCPUs (AMD EPYC).", "the phases, bands and saddle relaxed again in LDA, in our DFT code, with steps from PET-MAD (96 atoms): 692 s on 8 vCPUs (AMD EPYC).", "LDA single points in our DFT code, with a search for lower electronic states (96 atoms): 113 s on 16 vCPUs (AMD EPYC).", "HSE06 single points in our DFT code, with a search for lower electronic states (96 atoms): 93 s on one H200.", "r²SCAN+rVV10 single points in our DFT code, with a search for lower electronic states and Berry phases (96 atoms): 396 s on 16 vCPUs (AMD EPYC).", "r²SCAN single points in our DFT code, with a search for lower electronic states and Berry phases (96 atoms): 284 s on 16 vCPUs (AMD EPYC).", "PBEsol single points in our DFT code, with a search for lower electronic states and Berry phases (96 atoms): 224 s on 16 vCPUs (AMD EPYC).", "LDA single points in our DFT code, with a search for lower electronic states and Berry phases (96 atoms): 240 s on 16 vCPUs (AMD EPYC)."]}